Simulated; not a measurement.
{"formula": "Mg3Zn7Al2", "space_group": "R-3m", "property": "Bader charges", "method": {"name": "r²SCAN, with Bader's analysis of the density", "program": "our DFT code", "known_error": "In our tests on over 100 crystals, our DFT code's and VASP's mean charges of an element differed by 0.01 e in the median, and by about 0.3 e at most, in perchlorates, where our DFT code's match a calculation with all the electrons."}, "notes": ["Sites are numbered by element in the order of the structure's list, and are given only where an element's atoms differ by 0.05 e or more.", "A Bader charge is not an oxidation state: in a salt it's usually smaller, and in an alloy it also counts how the atoms share the space.", "Our own script averages the atoms' charges, and gives any maximum of the density on a bond between two like atoms of a non-metal or metalloid to those atoms.", "Electrons between the atoms, as in an electride, count as an atom's unless the density has a maximum there."], "structure": {"cell": {"a": 5.193, "c": 25.239}, "sites": [["Mg", "3a", 0, 0, 0], ["Mg", "6c", 0, 0, 0.1425], ["Zn", "3b", 0, 0, 0.5], ["Zn", "18h", 0.1642, 0.8358, 0.2476], ["Al", "6c", 0, 0, 0.3335]], "relaxed_in": "r²SCAN", "starting_structure": "a calculated one from the Alexandria database"}, "values": {"mean_charges_e": {"Mg": 1.56, "Zn": -0.75, "Al": 0.29}, "charges_of_unlike_sites_e": {"Zn1": -0.62, "Zn2": -0.77}, "mean_basin_volumes_Å3": {"Mg": 7.0, "Zn": 20.3, "Al": 16.6}}, "ground_state": {"method": "r²SCAN", "program": "our DFT code", "energy_above_hull_meV_per_atom": 62, "magnetic_order": "none"}, "run_times": {"this_property": ["Our DFT code, r²SCAN single point with Bader charges (12 atoms, 500 k-points): 31 s on 4 vCPUs (AMD EPYC)."]}}